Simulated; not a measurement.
{"material": "amorphous SiO₂/largely crystalline HfO₂ with an oxide layer of 75% Cs and 25% Mg", "family": "dipole layers between amorphous silica and largely crystalline hafnia", "design": {"dopant": "Cs", "codopant": "Mg", "share": 25}, "added_cations_1e14_per_cm2": {"Cs": 5.44, "Mg": 1.81}, "method": "Learned potentials made this structure. NEP89 quenched the two films, and PET-MAD relaxed them, and then, with every mass set to 25 u, melted the middle of the stack at 5000 K, held it at 3200 K for 4.5 ps, cooled it to 1400 K in 9 ps and then to 100 K, and relaxed it. r²SCAN at 500 eV (PAW, Γ point, dipole correction) then relaxed it for up to 12 steps, towards 0.12 eV/Å. Atoms tagged 0 stayed where the potentials put them, and those tagged 2 moved as one body. The undoped stacks' and crystalline oxides' values were calculated beforehand in the DFT code, with the same PAW files. A threshold shift is the vacuum step of a blank, which is the same stack with a layer of HfO₂, less this stack's.", "check_against_measurements": "This method missed its check: for six elements, differences between mean shifts were 0.32 V off, where 0.25 was allowed and predicting no change gives 0.44. That supports a large change's direction, and not its size. The other quantities are unchecked. No measured shift was compared for Cs.", "limits": "There is no silicon channel, gate metal or fixed charge, and the layer was put at the interface by hand. The potentials have no explicit long-range electrostatics. PET-MAD's energies favour large dipoles more than r²SCAN's do, so it probably exaggerates differences between layers. The slab's free faces can set its gap. The melt's height is fixed by an assumed volume for each oxide, which the added thickness mostly repeats.", "note": "This is one small glass. Its step scatters from glass to glass by 0.6 to 1.2 V, depending on the layer, so only the mean of many is a prediction. A state's shares are as the DFT code divides it among the atoms, and another division would give other shares.", "zero_of_the_shifts": "The blank only adds HfO₂ to HfO₂, which should shift nothing, yet its vacuum step lies 0.26 ± 0.05 V from that of the stack with no layer, for an unknown cause. So the zero of these shifts is unsure by about that much, and those from the blank were mostly more negative than the measured ones.", "threshold_shift_of_all_cells_V": {"mean": -1.752, "standard_error": 0.116, "cells": 122, "mean_from_the_stack_with_no_layer": -1.481}, "r2SCAN": {"vacuum_step_hafnia_less_silica_eV": 0.174, "slab_gap_eV": 3.134, "highest_filled_state_shares": {"O": 0.9, "Si": 0.0, "Hf": 0.05, "Cs": 0.04, "Mg": 0.0}, "lowest_empty_state_shares": {"O": 0.59, "Si": 0.16, "Hf": 0.0, "Cs": 0.23, "Mg": 0.01}, "threshold_shift_V": -1.404, "largest_force_left_eV_per_angstrom": 0.416, "dopants": {"Cs": {"effective_coordination_number": 3.98, "oxygen_bond_angstrom": 2.94, "share_of_its_oxygens_on_Si": 0.33, "share_of_its_oxygens_on_Hf": 0.67}, "Mg": {"effective_coordination_number": 4.37, "oxygen_bond_angstrom": 2.015, "share_of_its_oxygens_on_Si": 0.11, "share_of_its_oxygens_on_Hf": 0.89}}, "Si_O_Si_bridges": 48, "oxygens_on_one_Si": 1, "O_O_bonds": 0}, "structure_from_the_learned_potentials": {"cell_angstrom": [10.5, 10.5, 30.0], "elements": "O Si O O Si Si O O O O O Si O Si O Si O O Si O O O O Si Si O Si O Si O Si O O O Si Si O O Si O O O Si O Si O Si Si Si O O O Si Si O O O Si O O O O O O O Si O O O O O O O O O Hf Hf O O O O O O O O Hf O O O O O O O Hf O O O O O O Hf Hf O O O O Hf O Hf Hf O O O Hf Hf O O O O Hf O O O Hf O Hf O O O Hf Hf Hf O Hf O Hf O Hf Hf Hf Hf O O Hf Cs Mg Cs O O Cs O Mg Cs Cs Cs O O", "tags": "1000001100100110001011011011110010101011100100010011000011100010000010102122111222221221122212122111122111111221111212211121222222222211112211111111111111111", "positions_angstrom": [[8.393, 9.474, 9.672], [5.124, 1.172, 6.267], [5.323, 3.706, 8.605], [8.865, 1.651, 5.97], [7.66, 2.62, 6.488], [10.136, 1.412, 6.94], [7.492, 1.734, 12.632], [3.724, 0.453, 10.398], [8.237, 4.099, 6.236], [4.528, 6.225, 8.611], [10.386, 8.958, 12.065], [8.641, 9.618, 8.096], [7.549, 8.554, 5.245], [3.412, 1.091, 11.85], [3.282, 2.712, 11.85], [0.167, 6.698, 8.631], [8.772, 8.165, 7.394], [3.753, 8.69, 9.072], [2.789, 9.974, 9.468], [9.89, 0.076, 7.818], [9.837, 3.895, 10.349], [4.888, 0.963, 12.609], [0.75, 8.021, 7.834], [9.747, 7.566, 11.541], [0.538, 0.041, 11.567], [2.434, 0.303, 8.13], [7.284, 8.792, 10.62], [8.104, 7.738, 11.552], [2.427, 3.69, 10.904], [3.474, 4.619, 10.122], [5.025, 7.752, 8.655], [9.002, 6.321, 5.426], [6.183, 1.872, 10.372], [10.246, 2.674, 7.968], [9.014, 1.99, 13.333], [6.013, 2.256, 8.801], [10.029, 0.818, 12.828], [3.163, 4.462, 7.207], [0.076, 2.583, 9.599], [1.387, 4.484, 11.87], [6.639, 9.951, 11.52], [3.552, 1.296, 5.886], [1.809, 5.321, 6.905], [1.998, 0.495, 12.414], [9.44, 5.14, 6.454], [1.423, 5.681, 8.458], [2.34, 0.419, 6.52], [10.262, 4.506, 11.833], [8.935, 7.883, 5.786], [7.305, 10.165, 7.372], [1.453, 9.713, 10.329], [9.489, 3.532, 12.861], [4.047, 4.688, 8.599], [1.264, 8.144, 6.285], [5.156, 1.198, 7.904], [0.493, 4.634, 6.185], [6.188, 7.917, 9.803], [6.316, 1.02, 11.78], [10.377, 1.201, 10.433], [9.471, 5.82, 7.932], [0.996, 1.225, 6.115], [10.416, 8.448, 5.382], [9.866, 6.06, 12.27], [2.024, 6.709, 6.039], [6.22, 2.295, 5.776], [6.49, 9.203, 6.324], [7.465, 2.416, 8.092], [5.609, 8.139, 7.179], [10.272, 7.171, 10.079], [2.268, 9.375, 5.998], [1.668, 2.888, 9.737], [5.518, 10.246, 5.589], [4.402, 4.985, 24.705], [5.563, 4.972, 21.214], [6.886, 10.234, 22.938], [8.361, 3.234, 24.324], [9.301, 6.754, 20.549], [5.225, 8.501, 20.806], [0.105, 10.242, 18.986], [1.636, 3.231, 22.939], [4.404, 8.483, 24.702], [6.883, 3.235, 22.942], [9.608, 3.243, 22.737], [4.404, 1.484, 24.702], [2.589, 7.026, 19.758], [5.771, 4.985, 23.232], [4.361, 10.236, 22.745], [3.112, 1.768, 20.525], [5.72, 3.327, 19.054], [1.636, 6.731, 22.941], [1.962, 1.479, 24.752], [9.656, 1.486, 24.691], [8.134, 8.419, 20.846], [0.523, 4.981, 23.224], [7.783, 10.073, 18.962], [7.216, 8.485, 24.753], [1.961, 4.979, 24.754], [0.273, 1.404, 21.102], [0.645, 3.163, 19.177], [5.643, 1.51, 21.158], [1.53, 1.286, 19.328], [0.526, 8.48, 23.222], [4.358, 6.736, 22.746], [5.121, 0.34, 18.965], [0.217, 8.472, 21.027], [0.262, 5.021, 21.07], [6.887, 1.472, 18.979], [8.382, 3.109, 18.627], [6.608, 8.374, 19.098], [0.526, 1.48, 23.221], [7.217, 1.483, 24.752], [2.163, 8.674, 17.334], [6.794, 1.546, 17.034], [9.249, 10.164, 20.573], [4.544, 3.247, 20.665], [1.962, 8.482, 24.752], [0.114, 6.723, 18.938], [6.885, 6.734, 22.942], [1.639, 10.232, 22.936], [1.519, 5.142, 19.228], [8.31, 4.933, 20.435], [5.492, 6.377, 19.013], [9.654, 4.986, 24.698], [9.51, 3.19, 20.475], [9.656, 8.483, 24.693], [8.362, 6.732, 24.326], [4.356, 3.239, 22.747], [9.609, 6.735, 22.737], [7.214, 4.984, 24.755], [3.107, 3.23, 24.331], [8.362, 10.232, 24.322], [5.773, 1.483, 23.23], [9.612, 10.235, 22.737], [3.108, 10.23, 24.328], [2.635, 9.84, 19.788], [7.087, 4.964, 18.72], [2.505, 1.06, 17.644], [4.313, 6.501, 20.586], [3.108, 6.73, 24.331], [5.774, 8.484, 23.23], [4.263, 10.495, 20.683], [7.971, 6.903, 18.754], [8.3, 1.498, 20.608], [1.298, 8.45, 19.07], [4.047, 6.654, 16.347], [8.006, 2.922, 16.555], [4.176, 2.977, 16.483], [8.854, 2.098, 14.915], [1.991, 5.015, 17.404], [6.735, 4.971, 11.178], [7.3, 4.729, 16.797], [3.716, 9.9, 17.806], [7.162, 9.867, 15.487], [10.048, 5.838, 16.07], [0.688, 0.075, 15.646], [3.21, 4.673, 20.246], [5.459, 8.748, 17.544]]}, "structure_after_r2SCAN": {"cell_angstrom": [10.5, 10.5, 30.0], "elements": "O Si O O Si Si O O O O O Si O Si O Si O O Si O O O O Si Si O Si O Si O Si O O O Si Si O O Si O O O Si O Si O Si Si Si O O O Si Si O O O Si O O O O O O O Si O O O O O O O O O Hf Hf O O O O O O O O Hf O O O O O O O Hf O O O O O O Hf Hf O O O O Hf O Hf Hf O O O Hf Hf O O O O Hf O O O Hf O Hf O O O Hf Hf Hf O Hf O Hf O Hf Hf Hf Hf O O Hf Cs Mg Cs O O Cs O Mg Cs Cs Cs O O", "tags": "1000001100100110001011011011110010101011100100010011000011100010000010102122111222221221122212122111122111111221111212211121222222222211112211111111111111111", "positions_angstrom": [[8.397, 9.436, 9.672], [5.124, 1.172, 6.267], [5.323, 3.706, 8.605], [8.865, 1.651, 5.97], [7.66, 2.62, 6.488], [10.136, 1.412, 6.94], [7.502, 1.664, 12.509], [3.702, 0.459, 10.371], [8.237, 4.099, 6.236], [4.528, 6.225, 8.611], [10.432, 8.825, 12.048], [8.641, 9.618, 8.096], [7.549, 8.554, 5.245], [3.401, 1.058, 11.837], [3.256, 2.684, 11.861], [0.167, 6.698, 8.631], [8.772, 8.165, 7.394], [3.753, 8.69, 9.072], [2.794, 9.957, 9.456], [9.89, 0.076, 7.818], [9.841, 3.803, 10.329], [4.886, 0.934, 12.573], [0.75, 8.021, 7.834], [9.725, 7.455, 11.551], [0.55, -0.066, 11.522], [2.434, 0.303, 8.13], [7.291, 8.724, 10.616], [8.093, 7.674, 11.556], [2.413, 3.649, 10.875], [3.439, 4.602, 10.108], [5.025, 7.752, 8.655], [9.002, 6.321, 5.426], [6.155, 1.756, 10.326], [10.246, 2.674, 7.968], [9.016, 1.806, 13.224], [6.013, 2.256, 8.801], [10.029, 0.654, 12.719], [3.163, 4.462, 7.207], [0.086, 2.518, 9.593], [1.363, 4.447, 11.823], [6.63, 9.854, 11.548], [3.552, 1.296, 5.886], [1.809, 5.321, 6.905], [2.006, 0.413, 12.363], [9.44, 5.14, 6.454], [1.423, 5.681, 8.458], [2.34, 0.419, 6.52], [10.225, 4.406, 11.806], [8.935, 7.883, 5.786], [7.305, 10.165, 7.372], [1.46, 9.612, 10.284], [9.524, 3.372, 12.844], [4.047, 4.688, 8.599], [1.264, 8.144, 6.285], [5.156, 1.198, 7.904], [0.493, 4.634, 6.185], [6.176, 7.928, 9.782], [6.306, 0.927, 11.725], [10.418, 1.111, 10.378], [9.471, 5.82, 7.932], [0.996, 1.225, 6.115], [10.416, 8.448, 5.382], [9.818, 5.948, 12.277], [2.024, 6.709, 6.039], [6.22, 2.295, 5.776], [6.49, 9.203, 6.324], [7.465, 2.416, 8.092], [5.609, 8.139, 7.179], [10.274, 7.099, 10.089], [2.268, 9.375, 5.998], [1.682, 2.822, 9.711], [5.518, 10.246, 5.589], [3.658, 3.71, 24.074], [4.854, 3.695, 20.543], [6.143, 8.959, 22.306], [7.618, 1.959, 23.693], [8.543, 5.525, 19.952], [4.487, 7.229, 20.174], [-0.606, 8.987, 18.354], [0.893, 1.956, 22.307], [3.661, 7.208, 24.07], [6.14, 1.96, 22.31], [8.865, 1.968, 22.106], [3.661, 0.209, 24.071], [1.855, 5.759, 19.142], [5.028, 3.71, 22.6], [3.618, 8.961, 22.113], [2.401, 0.486, 19.909], [4.961, 2.032, 18.396], [0.893, 5.456, 22.309], [1.218, 0.204, 24.121], [8.913, 0.211, 24.059], [7.378, 7.189, 20.229], [-0.22, 3.706, 22.592], [7.078, 8.797, 18.288], [6.472, 7.21, 24.122], [1.218, 3.704, 24.122], [-0.463, 0.124, 20.471], [-0.081, 1.893, 18.578], [4.93, 0.246, 20.508], [0.815, 0.028, 18.741], [-0.217, 7.205, 22.59], [3.614, 5.461, 22.115], [4.463, -1.004, 18.334], [-0.528, 7.225, 20.396], [-0.478, 3.741, 20.441], [6.193, 0.216, 18.349], [7.619, 1.957, 18.089], [5.832, 7.148, 18.472], [-0.217, 0.205, 22.589], [6.474, 0.208, 24.12], [1.413, 7.407, 16.722], [6.294, 0.351, 16.376], [8.53, 8.905, 19.946], [3.816, 1.972, 20.041], [1.218, 7.207, 24.121], [-0.624, 5.48, 18.359], [6.142, 5.459, 22.311], [0.896, 8.957, 22.304], [0.775, 3.887, 18.65], [7.558, 3.714, 19.872], [4.718, 5.159, 18.384], [8.911, 3.712, 24.066], [8.792, 1.962, 19.878], [8.913, 7.208, 24.062], [7.619, 5.457, 23.694], [3.613, 1.964, 22.116], [8.866, 5.46, 22.105], [6.471, 3.709, 24.124], [2.364, 1.955, 23.7], [7.619, 8.958, 23.691], [5.03, 0.208, 22.599], [8.869, 8.96, 22.105], [2.365, 8.955, 23.697], [1.925, 8.566, 19.184], [6.289, 3.754, 18.194], [1.83, -0.19, 17.068], [3.566, 5.228, 19.977], [2.365, 5.455, 23.7], [5.031, 7.21, 22.599], [3.564, 9.223, 20.059], [7.213, 5.668, 18.162], [7.576, 0.237, 19.94], [0.581, 7.2, 18.482], [3.162, 5.408, 15.762], [7.422, 1.886, 16.148], [3.46, 1.718, 15.848], [8.767, 1.803, 14.788], [1.23, 3.761, 16.818], [6.187, 4.335, 13.625], [6.464, 3.603, 16.218], [2.994, 8.623, 17.187], [6.659, 8.58, 15.056], [9.381, 4.943, 15.646], [-0.13, -0.969, 15.278], [2.485, 3.402, 19.614], [4.765, 7.464, 16.83]]}, "run_times": ["melt and quench of 2 cells with the learned potential PET-MAD, 64 runs (157 atoms): 2,923 to 5,324 s each on 4 vCPUs (AMD EPYC, Intel Xeon).", "r²SCAN relaxation, 126 runs (157 atoms): 111 to 1,093 s each on 16 vCPUs (AMD EPYC, Intel Xeon).", "HSE06 single point, 4 runs (157 atoms): 379 to 848 s each on 16 vCPUs (AMD EPYC, Intel Xeon)."]}